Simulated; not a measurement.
{"formula": "CaTa2Ir2", "space_group": "I4/mmm", "property": "Bader charges", "method": {"name": "r²SCAN, with Bader's analysis of the density", "program": "our DFT code", "known_error": "In our tests on over 100 crystals, our DFT code's and VASP's mean charges of an element differed by 0.01 e in the median, and by about 0.3 e at most, in perchlorates, where our DFT code's match a calculation with all the electrons."}, "notes": ["A Bader charge is not an oxidation state: in a salt it's usually smaller, and in an alloy it also counts how the atoms share the space.", "Our own script averages the atoms' charges, and gives any maximum of the density on a bond between two like atoms of a non-metal or metalloid to those atoms.", "Electrons between the atoms, as in an electride, count as an atom's unless the density has a maximum there.", "The values leave out spin–orbit coupling."], "values": {"mean_charges_e": {"Ca": 1.42, "Ta": 1.27, "Ir": -1.98}, "mean_basin_volumes_Å3": {"Ca": 13.7, "Ta": 16.1, "Ir": 28.5}}, "structure": {"cell": {"a": 4.429, "c": 10.483}, "sites": [["Ca", "2a", 0, 0, 0], ["Ta", "4d", 0, 0.5, 0.25], ["Ir", "4e", 0, 0, 0.3754]], "relaxed_in": "r²SCAN", "starting_structure": "a calculated one from the Open Quantum Materials Database"}, "ground_state": {"method": "r²SCAN", "program": "our DFT code", "energy_above_hull_meV_per_atom": 0, "magnetic_order": "none"}, "run_times": {"this_property": ["Our DFT code, r²SCAN single point with Bader charges (5 atoms, 864 k-points): 14 s on 4 vCPUs (AMD EPYC)."]}}